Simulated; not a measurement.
{"defect": "a dangling bond on As, backed by two Ga and one In", "passivant": "O in place of the As", "place": "1.0 Å into the In₀.₅Ga₀.₅As from interface 2, the lower (110) face of In₀.₅Ga₀.₅As under Al₂O₃", "stack": "Al₂O₃ on In₀.₅Ga₀.₅As(110)", "series": ["one dangling bond's passivants (at H120, a dangling bond on As, backed by two Ga and one In) in a stack of Al₂O₃ on In₀.₅Ga₀.₅As(110), by the passivant", "O in place of the As on the dangling bonds in a stack of Al₂O₃ on In₀.₅Ga₀.₅As(110)"], "model": "The clean cell has 262 atoms and is 11.8 × 12.5 Å in the plane. It repeats 18 Å of In₀.₅Ga₀.₅As and 12 Å of amorphous Al₂O₃, with no vacuum. The cell is a periodic stack of 18 Å of In₀.₅Ga₀.₅As(110), at its own r²SCAN lattice in the plane, and 12 Å of amorphous Al₂O₃, of about 3.2 g/cm³. The alloy is ordered, with In and Ga in alternate (110) planes, and Ga in the outer ones. The channel's two faces have 8 Ga–O, 4 As–Al, 2 Ga–H and 2 As–H bonds. The film has just enough oxygen to close every shell. The learned potentials NEP89 and PET-MAD melted the film and cooled it over about 110 ps, with restraints that kept the faces' chosen bonds, the layers and a small dipole, and kept it from crystallising. It was chosen from several such quenches for a clean gap and a weak field in the channel, in r²SCAN. r²SCAN made and undid 12 defects in it, to let it settle, and relaxed its atoms and its period. A real interface has many local structures, and this is only one model. Its faces' As was allowed to bond to the film's metal but not to O, which sets a large dipole. Six As and two Ga atoms there are threefold. In HSE06 the film's bands, and probably its defects' levels with them, lie 1.5 eV lower against the channel than on a cation-terminated (001) face, and the barrier for electrons is 1.2 eV in place of 2.8. Measured barriers are nearer the latter.", "method": "Plane-wave PAW DFT in our DFT code, with waves that fade out about a cutoff of 510 eV and end at 561, the one k-point (¼, ¼, ¼) and 0.01 eV of Gaussian smearing. The meta-GGA r²SCAN and the screened hybrid HSE06 each relaxed all the atoms, at a fixed lattice. The learned potential PET-MAD, which knows no charge, relaxed 12 starts of the bare defect and 25 with the passivant, and proposed their forms. Rough neutral single points, and then the relaxed states' orbitals, suggested which charges could be stable with the Fermi level between about -1.6 and 2.2 eV on HSE06's scale below. No charge past ±4 was tried, nor past ±2 in a cell that differs from the clean one only by an O atom or an added H. r²SCAN relaxed the likeliest forms, and any that were built by rule, with the charge 0 or −1 when bare and +1, 0, −1 or −2 with the passivant. HSE06 relaxed the lowest of them, and further starts. Each charge's lowest state was then solved again with a free spin and a search for lower electronic states. A charge counts only if it stays at the defect, and its periodic images are removed by this study's own solution of Komsa and Pasquarello's model for layered dielectrics. The single points are only of the charges that HSE06 holds. So small a cell can't show a shallow level. A layer's band edges are calculated apart, in the same functional on a k-mesh, and lined up by the potential at its inner atoms. They are the bulk material's, and lack a thin layer's confinement, though a monolayer's are those of the lone sheet. A crystal's have r²SCAN's shift from spin–orbit coupling, which nothing else has, and a glass's lie in the tails of its bands. No energy has vibrations or temperature.", "known_errors": "Against 10 measured activation energies of H₂'s reaction with dangling bonds and of the H's loss, with zero-point terms, HSE06 was 0.35 eV off on average (16% of their size). That missed our marks, but beat predicting no change between like cases. The others' mean misses were: HISS 0.36 eV (17%), r²SCAN 0.39 eV (18%). At the Si and Ge of a channel, its barriers counted from H₂ in the gas were on average 0.33 eV too low (21%), and its energies to free an H atom 0.48 eV too high (18%). Some of the measured barriers count from H₂ dissolved in the oxide, which could move that first error by 0.1 eV (6%) either way. Those are all in Si, SiGe, SiC or SiO₂, and no other material's, passivant's or step's energy was checked. r²SCAN's anharmonic X–H stretches were on average 2.6% from 12 measured ones, some of them on free surfaces. That failed our check, as it did no better between like cases than predicting no change. Against 10 measured levels of dangling bonds at Si and SiC under SiO₂, HSE06 was 0.58 eV off on average (28% of the gap). That failed our check, as it did no better between like cases than predicting no change. On Si its +1/0 levels were on average 0.31 eV too low (28%), and its 0/−1 levels 0.13 eV too high (12%). On SiC those of a C adatom over a second-layer C, which may not be the measured centre, were 2.01 eV too high (62%). Against 46 measured levels of main-group defects in bulk crystals, placed in the middle of such stacks' channels, HSE06 gave a value for 43, and was 0.13 eV off on average (7% of the gap). That missed our marks, but beat predicting no change between like cases. Against 24 measured levels of transition metals placed likewise, HSE06 was 0.18 eV off on average (13% of the gap). That passed our check. Against 9 measured levels in insulators, which are less surely assigned, HSE06 gave a value for 7, and was 0.54 eV off on average (8% of the insulator's calculated gap), mostly too low. That missed our marks, but beat predicting no change between like cases. Against 36 measured valence offsets at insulators, HSE06 was 0.73 eV off on average (36% of their size), mostly too low. That missed our marks, but beat predicting no change between like cases. HSE06's isotropic hyperfine couplings were a median of 22% from 9 measured ones. That missed our marks, but beat predicting no change between like cases. This stack's HSE06 barrier for holes from In₀.₅Ga₀.₅As into amorphous Al₂O₃, as a mean over its interfaces, is 1.04 eV (39%) over one laboratory's measurement. This stack's HSE06 barrier for electrons from the valence edge of In₀.₅Ga₀.₅As into amorphous Al₂O₃, as a mean over its interfaces, is 1.63 eV (48%) under the median of 2 laboratories' measurements. A 4×4 k-mesh moved r²SCAN's formation energies of seven defects by up to 0.03 eV (about 1%) in a stack on Si that is 12 Å wide, and a Si vacancy's by 0.18 eV (about 5%) in one of 11 Å. The search for forms had one round unless the method says two, and it can miss a lower one, above all in a glass. After one round, a harder search put some charge over 0.1 eV lower in r²SCAN in 18 of 70 random defects, by 0.55 eV on average (19% of those formation energies) and up to 1.3. After two, a third round did so in 8 of 50 others, by 0.47 eV on average (23% of those formation energies) and up to 1.0. A state with fewer than two unpaired electrons had our DFT code's light search for lower electronic states, and its standard one lowered none of 180 such states. In 139 defects, VASP's r²SCAN levels on the same structures differed by 0.02 eV on average (0.8% of the first layer's HSE06 gap). In 73 cases drawn at random, a wider search from another seed found a passivated form over 0.1 eV lower in r²SCAN for 21, by up to 3.44 eV (74% of its binding energy). In 69 cases, VASP's r²SCAN binding energy on the same structures differed by 0.03 eV on average (0.5%).", "notes": ["Where a charge has rebonded, that goes into its binding and reaction energies too.", "At a level outside the gap of In₀.₅Ga₀.₅As, one of the two charges would in time give its carrier to those bands. It stays at the defect here, since this thin cell's gap is wider or its own atoms hold it.", "With the passivant: In HSE06's charge −2 every held start rebonded, so that the defect left the site at which it was made, or spread into the glass. A level to a charge that stayed includes that rearrangement, which needn't be undone when the carrier returns.", "With the passivant: In charge −2 the atoms ended in different forms in HSE06 and r²SCAN, so part of their difference is one of structure.", "With the passivant: In HSE06's charge 0 the stack has rebonded well beyond the defect, and an atom over 5 Å away has moved by over 1 Å. Its energy and levels include that rearrangement."], "conventions": "Edges, levels and orbitals count from each functional's own valence edge of In₀.₅Ga₀.₅As, where that layer comes nearest to the bare defect. A built-in field makes that edge vary with depth, which moves any energy that changes the charge. A binding energy is what it takes to remove the passivant, and a reaction energy is negative where passivation gives energy off. A solid element has its r²SCAN structure, with rVV10 for As, a dense k-mesh, and no spin unless it's Cr, Mn, Fe, Co or Ni. An energy at an edge or at mid-gap has the Fermi level there in In₀.₅Ga₀.₅As, and each defect in its lowest held charge. Atoms keep their numbers in the clean stack, added ones follow those, and z runs across the layers. Each near atom is at its periodic image nearest the defect, so a bond may cross the cell's edge. An IAO charge is an atom's charge in our DFT code's intrinsic atomic orbitals.", "band_edges_eV": {"HSE06": {"In₀.₅Ga₀.₅As": {"valence": 0.0, "conduction": 0.52}, "amorphous Al₂O₃": {"valence": -3.28, "conduction": 2.15}}, "HISS": {"In₀.₅Ga₀.₅As": {"valence": 0.0, "conduction": 0.84}, "amorphous Al₂O₃": {"valence": -3.83, "conduction": 2.67}}, "TASK": {"In₀.₅Ga₀.₅As": {"valence": 0.0, "conduction": 0.83}, "amorphous Al₂O₃": {"valence": -2.86, "conduction": 3.25}}, "r²SCAN": {"In₀.₅Ga₀.₅As": {"valence": 0.0, "conduction": 0.19}, "amorphous Al₂O₃": {"valence": -2.64, "conduction": 1.74}}, "G₀W₀ from HSE06, in the bulk crystal, on HSE06's scale, with no like correction to the defect's levels": {"known_error": "G₀W₀'s edges aren't shown to be better than the hybrids'. It has no vertex terms or vibrations, its gap of Si is 1.41 eV, or 26% over the 1.12 measured at room temperature, and a start from r²SCAN made seven crystals' gaps 6 to 15% narrower.", "In₀.₅Ga₀.₅As": {"valence": -0.53, "conduction": 0.14}}}, "reaction_energy_at_mid-gap_eV": {"exchanging atoms with O₂ molecules and grey As": {"HSE06": -2.21, "HISS": -1.86, "r²SCAN": -2.41}}, "effect on the gap of In₀.₅Ga₀.₅As": {"bare, it has the charge −1 across the gap, as a fixed charge or an ionised acceptor; with the passivant, it has a deep level in the gap, with a charge that has rebonded": ["HSE06", "TASK"], "bare, it has a deep level in the gap; with the passivant, it has a deep level in the gap, with a charge that has rebonded": ["HISS"], "bare, it has the charge −1 across the gap, as a fixed charge or an ionised acceptor; with the passivant, it is neutral across the gap": ["r²SCAN"]}, "lowest_held_charges_as_the_Fermi_level_rises_through_that_gap": {"bare": {"HSE06": ["−1"], "HISS": ["0", "−1"], "TASK": ["−1"], "r²SCAN": ["−1"]}, "passivated": {"HISS": ["0", "−2"], "TASK": ["0", "−2"]}}, "charge_transition_levels_eV": {"bare": {"0/−1": {"HSE06": -0.12, "HISS": 0.01, "TASK": -0.2}}}, "agreement_of_the_functionals": {"all_give_the_reaction_with_the_elements_one_sign": true}, "bare_at_mid-gap_in_HSE06": [{"charge": "−1", "net_spin_moment_mu_B": 0, "atoms": [{"atom": "As9", "bonds_angstrom": {"Ga8": 2.411, "Ga10": 2.484, "In19": 2.593}, "bond_angles_degrees": [100.0, 101.8, 107.8], "iao_charge": -0.26, "iao_charge_in_the_clean_stack": -0.12}], "largest_move_of_a_host_atom_angstrom": {"within 5 Å": 0.5, "beyond": 0.1}, "included_correction_for_periodic_images_eV": 0.06}], "passivated_in_HSE06": [{"charge": "0", "net_spin_moment_mu_B": 0, "atoms": [{"atom": "O263", "bonds_angstrom": {"Ga8": 1.899, "Ga10": 2.038, "In19": 2.256}, "bond_angles_degrees": [112.1, 112.9, 125.1], "iao_charge": -0.76}, {"atom": "As7", "bonds_angstrom": {"Al221": 2.446, "In24": 2.603, "Ga11": 2.667}, "bond_angles_degrees": [96.8, 104.3, 118.7], "iao_charge": -0.3, "iao_charge_in_the_clean_stack": -0.24}, {"atom": "Ga8", "bonds_angstrom": {"O263": 1.899, "O170": 1.967, "As20": 2.427}, "bond_angles_degrees": [95.2, 109.1, 121.3], "iao_charge": 0.66}, {"atom": "Al127", "bonds_angstrom": {"O229": 1.766, "O248": 1.805, "O150": 1.81, "O239": 1.826}, "bond_angles_degrees": [90.1, 99.7, 101.6, 105.7, 110.4, 147.0], "iao_charge": 1.33, "iao_charge_in_the_clean_stack": 1.31}, {"atom": "O196", "bonds_angstrom": {"Al216": 1.67, "Al149": 1.718}, "bond_angles_degrees": [130.4], "iao_charge": -0.94, "iao_charge_in_the_clean_stack": -0.91}], "new_bonds_angstrom": {"Ga2–O207": 2.08, "As3–Al131": 2.67, "Ga4–O117": 2.11, "Ga8–O263": 1.9, "Ga10–O263": 2.04, "In19–O263": 2.26, "O116–Al251": 2.01}, "broken_bonds_angstrom": {"As7–Ga8": 2.95, "Al127–O196": 2.81}, "largest_move_of_a_host_atom_angstrom": {"within 5 Å": 0.73, "beyond": 1.15}, "included_correction_for_periodic_images_eV": 0.0, "near_atoms_angstrom": {"O263": [0.0, 0.0, 0.0], "Ga8": [0.99, 1.62, -0.12], "Ga10": [0.8, -1.87, -0.08], "In19": [-1.71, 0.16, 1.46], "O170": [1.96, 1.11, -1.76], "O133": [-3.26], "O121": [1.89, -2.09, -1.8], "Al152": [2.03, -0.51, -2.62], "As22": [2.59, -1.78, 1.58], "As31": [-0.23, 0.22, 3.61], "Al143": [-0.78, 0.8, -3.52], "As20": [2.59, 2.24, 1.59], "O228": [-2.44, 0.34, -2.97], "As12": [-0.67, -3.77, -0.66], "O119": [-0.72, 2.44, -2.96], "As16": [-3.44, -1.81, 1.38], "Ga36": [1.18, -1.83, 3.66], "As7": [-0.25, 4.28, -0.42], "Al221": [-1.73, 3.77, -2.29], "Al149": [-2.96, -1.28, -3.5], "In24": [-1.84, 4.45, 1.64], "O150": [-0.84, 0.93, -5.3], "Ga11": [0.78, -5.72, -0.22], "O196": [-3.94, -0.62, -4.75], "O229": [-3.25, 2.41, -4.93], "Al127": [-2.43, 1.34, -6.07], "O248": [-2.42, -0.25, -6.93], "Al216": [-5.47, -1.06, -5.28], "O239": [-2.18, 2.51, -7.46]}}, {"charge": "−1", "net_spin_moment_mu_B": 1, "atoms": [{"atom": "O263", "bonds_angstrom": {"Ga10": 1.929, "Ga8": 1.96, "In19": 2.236}, "bond_angles_degrees": [103.5, 118.1, 130.0], "iao_charge": -0.77}, {"atom": "Ga8", "bonds_angstrom": {"O263": 1.96, "O170": 2.116, "As20": 2.524}, "bond_angles_degrees": [96.1, 102.8, 116.7], "iao_charge": 0.48}, {"atom": "As7", "bonds_angstrom": {"Al221": 2.44, "Ga11": 2.518, "In24": 2.601}, "bond_angles_degrees": [99.3, 102.9, 119.2], "iao_charge_in_the_clean_stack": -0.24}], "new_bonds_angstrom": {"Ga8–O263": 1.96, "Ga10–O263": 1.93, "In19–O263": 2.24}, "broken_bonds_angstrom": {"As7–Ga8": 3.02}, "largest_move_of_a_host_atom_angstrom": {"within 5 Å": 0.66, "beyond": 0.27}, "hirshfeld_spins": {"Ga8": 0.28, "As20": 0.1, "As7": 0.1, "O263": 0.07}, "hyperfine_couplings_MHz": [{"atom": "Ga8", "isotope": "Ga-69", "isotropic": 3050.0, "principal_values": [3013.5, 3021.7, 3114.9]}, {"atom": "As7", "isotope": "As-75", "isotropic": 521.1, "principal_values": [499.1, 508.7, 555.6]}, {"atom": "Ga11", "isotope": "Ga-69", "isotropic": 375.3, "principal_values": [362.3, 362.6, 401.0]}, {"atom": "As20", "isotope": "As-75", "isotropic": 174.7, "principal_values": [139.8, 141.7, 242.6]}], "localised_orbitals": [{"eV": 0.73, "spin": "up", "filling": 1.0, "largest_shares": {"Ga8": 0.24, "As7": 0.12, "As20": 0.09, "O263": 0.07}}], "included_correction_for_periodic_images_eV": 0.05}, {"charge": "−2", "net_spin_moment_mu_B": 0, "atoms": [{"atom": "O263", "bonds_angstrom": {"Al152": 1.825, "Ga10": 1.847, "Ga8": 1.886}, "bond_angles_degrees": [101.0, 107.4, 150.2], "iao_charge": -0.83}, {"atom": "As7", "bonds_angstrom": {"Al221": 2.451, "Ga11": 2.491, "In24": 2.586}, "bond_angles_degrees": [96.2, 105.2, 120.1], "iao_charge": -0.35, "iao_charge_in_the_clean_stack": -0.24}, {"atom": "Ga8", "bonds_angstrom": {"O263": 1.886, "O170": 2.039, "As20": 2.516, "In19": 2.793}, "bond_angles_degrees": [74.0, 90.4, 100.2, 108.5, 117.4, 151.3], "iao_charge": 0.5}, {"atom": "Al131", "bonds_angstrom": {"O191": 1.789, "O116": 1.825, "O178": 1.865, "As3": 2.442}, "bond_angles_degrees": [87.1, 105.5, 107.7, 112.9, 117.3, 125.2], "iao_charge": 1.12, "iao_charge_in_the_clean_stack": 1.29}, {"atom": "O141", "bonds_angstrom": {"Al135": 1.761, "Al216": 1.765, "Al226": 2.034}, "bond_angles_degrees": [90.8, 108.0, 145.9], "iao_charge": -0.9, "iao_charge_in_the_clean_stack": -0.9}, {"atom": "O137", "bonds_angstrom": {"Al136": 1.755, "Al249": 1.784, "Al135": 1.932}, "bond_angles_degrees": [104.1, 115.2, 140.4], "iao_charge": -0.9, "iao_charge_in_the_clean_stack": -0.87}, {"atom": "Al216", "bonds_angstrom": {"O196": 1.738, "O141": 1.765, "O223": 1.772, "O116": 1.801}, "bond_angles_degrees": [89.2, 97.0, 99.5, 119.0, 126.0, 127.6], "iao_charge": 1.32, "iao_charge_in_the_clean_stack": 1.33}, {"atom": "O139", "bonds_angstrom": {"Al177": 1.708, "Al179": 1.749}, "bond_angles_degrees": [122.4], "iao_charge": -0.91, "iao_charge_in_the_clean_stack": -0.89}], "new_bonds_angstrom": {"Ga2–O207": 2.18, "As3–Al131": 2.44, "Ga8–In19": 2.79, "Ga8–O263": 1.89, "Ga10–O263": 1.85, "O116–Al216": 1.8, "Al135–O137": 1.93, "O141–Al226": 2.03, "Al152–O263": 1.82}, "broken_bonds_angstrom": {"As7–Ga8": 3.31, "Al131–O141": 2.97, "O137–Al216": 3.12, "O139–Al226": 2.29}, "largest_move_of_a_host_atom_angstrom": {"within 5 Å": 1.03, "beyond": 0.97}, "included_correction_for_periodic_images_eV": 0.13}], "higher_forms_with_the_passivant": {"charge 0": {"HSE06": [{"eV_higher": 0.1, "net_spin_moment_mu_B": 0, "new_bonds_angstrom": {"Ga2–O207": 2.08, "As3–Al131": 2.65, "Ga4–O117": 2.12, "Ga8–O263": 1.79, "In19–O263": 2.07, "O116–Al251": 2.01}, "broken_bonds_angstrom": {"Al127–O196": 2.84}}], "r²SCAN": [{"eV_higher": 0.11, "net_spin_moment_mu_B": 0, "new_bonds_angstrom": {"Ga2–O207": 2.08, "As3–Al131": 2.64, "Ga4–O117": 2.11, "Ga8–O263": 1.8, "In19–O263": 2.08, "O116–Al251": 2.0}, "broken_bonds_angstrom": {"Al127–O196": 2.83}}]}}, "charges_tried_and_not_held_with_the_passivant": {"HSE06": {"+1": "the charge or a change of bonds went elsewhere in the stack"}, "r²SCAN": {"+1": "the charge or a change of bonds went elsewhere in the stack"}}, "run_times": ["r²SCAN relaxation in our DFT code, 2 runs (261 to 262 atoms): 150 to 193 s each on 16 vCPUs (AMD EPYC).", "search of the defect's forms with the learned potential PET-MAD, 2 runs (261 atoms): 120 to 371 s each on 16 vCPUs (Intel Xeon).", "r²SCAN single point with a search for lower states in our DFT code, 2 runs (261 to 262 atoms): 126 to 340 s each on 32 vCPUs (AMD EPYC, AMD EPYC 9755).", "r²SCAN rough single points on the proposed forms in our DFT code, 3 runs (261 atoms): 47 to 169 s each on 16 vCPUs (AMD EPYC).", "r²SCAN relaxation in our DFT code (261 atoms): 179 s on 32 vCPUs (AMD EPYC).", "HSE06 relaxation in our DFT code (262 atoms): 30 s on one H200.", "HSE06 single point with a search for lower states in our DFT code (262 atoms): 59 s on one H200.", "HSE06 relaxation in our DFT code, 3 runs (261 atoms): 530 to 1,628 s each on 32 vCPUs (Intel Xeon).", "HSE06 single point with a search for lower states in our DFT code, 2 runs (261 atoms): 1,149 to 1,271 s each on 60 vCPUs (Intel Xeon).", "HISS single point with a search for lower states in our DFT code, 6 runs (261 to 262 atoms): 71 to 92 s each on one H100.", "TASK single point with a search for lower states in our DFT code, 3 runs (261 to 262 atoms): 118 to 322 s each on 32 vCPUs (AMD EPYC, AMD EPYC 9755, Intel Xeon).", "r²SCAN relaxation in our DFT code, 11 runs (261 to 262 atoms): 16 to 40 s each on one H100.", "r²SCAN single point with a search for lower states in our DFT code, 3 runs (261 atoms): 16 to 22 s each on one H100.", "HSE06 relaxation in our DFT code, 5 runs (261 atoms): 28 to 73 s each on one H100.", "HSE06 single point with a search for lower states in our DFT code, 3 runs (261 atoms): 56 to 79 s each on one H100.", "TASK single point with a search for lower states in our DFT code, 3 runs (261 atoms): 18 to 29 s each on one H100."]}